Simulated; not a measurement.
{"formula": "Bi7Nb3O18", "space_group": "P1", "property": "point defect", "of": {"defect": "Pb on Bi's site", "site": ["Bi", "1a", 0.9094, 0.7052, 0.4107]}, "method": {"name": "r²SCAN supercell at one k-point, searched from several starting structures in PBEsol, relaxed in VASP, given its energies by single points in our DFT code, corrected for its size, and set against HSE06's band edges", "program": "VASP 6.6.1 for the supercells' structures, with our DFT code for their energies, our DFT code for the band edges and the permittivity, and pydefect 0.10.1 for the correction", "known_error": "Twenty-four acceptors' levels were 0.26 eV from measured ones on average, and mostly too deep; formation energies were 0.5 eV off for Schottky and Frenkel pairs, nearly all in halides, and a like calculation of neutral oxygen vacancies was 0.8 eV off. All those tests but the oxygen vacancies' had VASP's energies for the supercells, and not our DFT code's. The cells weren't relaxed again in our DFT code, which would usually change the energies only slightly."}, "notes": ["Spin–orbit coupling is left out, and could move a level in the 6p shell of Pb by half an eV or more, though hardly one in its 6s shell.", "Only the nearest neighbours are listed, so longer bonds may be left out. In such a compound of Bi and Nb, HSE06's gap may be too wide as well as too narrow, and the levels' depths err with it. The edges' error also passes into the formation energies of charged states, and of those with a shallow or localised carrier."], "caution": "Some of these results are doubtful; see the notes after them.", "structure": {"cell": {"a": 6.668, "b": 7.623, "c": 16.656, "alpha": 103.24, "beta": 94.14, "gamma": 89.88}, "sites": [["Bi", "1a", 0, 0, 0], ["Bi", "1a", 0.0015, 0.4763, 0.9748], ["Bi", "1a", 0.1232, 0.5371, 0.6171], ["Bi", "1a", 0.1406, 0.034, 0.585], ["Bi", "1a", 0.2925, 0.9032, 0.7952], ["Bi", "1a", 0.3558, 0.3866, 0.7932], ["Bi", "1a", 0.4653, 0.7543, 0.0148], ["Bi", "1a", 0.4717, 0.2506, 0.0156], ["Bi", "1a", 0.6207, 0.8027, 0.6151], ["Bi", "1a", 0.6341, 0.2884, 0.5858], ["Bi", "1a", 0.6558, 0.0942, 0.1995], ["Bi", "1a", 0.7116, 0.5876, 0.1878], ["Bi", "1a", 0.9094, 0.7052, 0.4107], ["Bi", "1a", 0.9807, 0.2176, 0.4032], ["Nb", "1a", 0.1827, 0.8373, 0.1869], ["Nb", "1a", 0.1871, 0.3336, 0.1899], ["Nb", "1a", 0.4289, 0.4612, 0.4153], ["Nb", "1a", 0.4283, 0.9552, 0.409], ["Nb", "1a", 0.828, 0.6408, 0.7931], ["Nb", "1a", 0.832, 0.1337, 0.7889], ["O", "1a", 0.1171, 0.5028, 0.4337], ["O", "1a", 0.1224, 0.9274, 0.4429], ["O", "1a", 0.1278, 0.5774, 0.7581], ["O", "1a", 0.1327, 0.1736, 0.7752], ["O", "1a", 0.1322, 0.5953, 0.1989], ["O", "1a", 0.1592, 0.312, 0.0578], ["O", "1a", 0.1628, 0.7367, 0.0595], ["O", "1a", 0.2405, 0.0745, 0.1568], ["O", "1a", 0.2865, 0.8257, 0.6622], ["O", "1a", 0.3016, 0.9282, 0.2965], ["O", "1a", 0.3054, 0.9779, 0.9635], ["O", "1a", 0.3088, 0.3613, 0.2959], ["O", "1a", 0.3125, 0.4678, 0.9316], ["O", "1a", 0.3326, 0.3179, 0.644], ["O", "1a", 0.3511, 0.217, 0.4355], ["O", "1a", 0.4593, 0.9723, 0.5348], ["O", "1a", 0.4656, 0.6941, 0.39], ["O", "1a", 0.4696, 0.562, 0.5333], ["O", "1a", 0.4891, 0.3628, 0.1545], ["O", "1a", 0.4911, 0.7858, 0.1557], ["O", "1a", 0.5519, 0.0939, 0.8005], ["O", "1a", 0.5569, 0.6995, 0.7945], ["O", "1a", 0.6403, 0.0342, 0.0708], ["O", "1a", 0.6926, 1.0045, 0.3986], ["O", "1a", 0.6964, 0.3936, 0.3994], ["O", "1a", 0.7347, 0.5231, 0.0625], ["O", "1a", 0.7759, 0.1363, 0.6702], ["O", "1a", 0.7879, 0.5348, 0.6638], ["O", "1a", 0.8018, 0.4079, 0.8187], ["O", "1a", 0.8816, 0.7772, 0.5374], ["O", "1a", 0.8963, 0.8797, 0.7609], ["O", "1a", 0.9068, 0.1592, 0.9102], ["O", "1a", 0.9094, 0.8968, 0.1963], ["O", "1a", 0.9101, 0.2941, 0.2004], ["O", "1a", 0.9254, 0.7499, 0.9043], ["O", "1a", 0.9693, 0.2602, 0.5312]], "relaxed_in": "r²SCAN", "starting_structure": "a guess, made by putting other elements into another crystal's structure, and relaxing or resizing it with learned potentials"}, "values": {"host_band_gap_eV": 3.25, "stable_charges": null, "transition_levels": [{"charges": "0/-1", "above_valence_band_eV": null, "below_conduction_band_eV": null}], "formation_energy_with_fermi_level_at_valence_band_top_eV": {"0": null, "-1": 1.82}, "formation_energy_with_fermi_level_in_mid_gap_eV": 0.19, "growth_for_these_energies": {"favours_the_defect": "most", "chemical_potentials_from_elements_at_0_K_eV": {"Pb": -1.45, "Bi": -1.58}, "in_equilibrium_with": ["O₂ gas at 1000 K and 1 bar", "solid Bi₃NbO₇ (structure by analogy)", "solid Pb₁₄Nb₁₀O₃₉ from the Materials Project"]}}, "ground_state": {"method": "r²SCAN", "program": "our DFT code", "energy_above_hull_meV_per_atom": 1, "magnetic_order": "none"}, "notes_on_the_results": {"notes": ["Charges from +1 to −1 were calculated, in a supercell of 112 atoms whose images lie 10.1 Å apart. There, at one mean-value k-point, away from Γ, VASP relaxed nine defect structures with PBEsol, and then, with r²SCAN, the best at each charge that the defect held. A relaxation stops, often at its first step in the second functional, once it is predicted to gain under 4 meV more in the first or 8 meV in the second, and that gain is counted. One that runs out of steps may have up to 50 meV left. The size correction (after Kumagai and Oba) uses a static permittivity of 44 to 188 by axis. Of three sites it is on the one that is lowest at a charge of −1, by 0.19 and 0.20 eV in PBEsol. Its other charges were started only there, and on another site its levels may differ. Of the 14 sites that Bi has, only three were calculated.", "Aligned by the mean electrostatic potential, HSE06's valence-band top lies 0.46 eV below r²SCAN's, and its conduction-band bottom 0.32 eV above r²SCAN's, whose gap is 2.47 eV with the supercell's settings. These values leave out spin–orbit coupling, which hardly changes the ground state's gap. Unless it is said below, a deep level stays put while those edges move, so its depth changes by that edge's shift.", "The formation energies and levels are from single points in our DFT code with r²SCAN, at the same k-point, on the structures that VASP relaxed: the perfect cell's and the defect's at charges of +1, 0 and −1. The elements' energies are our DFT code's too, as the chemical potentials are. The structures, the spins, the orbitals that decide which states count and the trapped hole's binding are VASP's. So are r²SCAN's own gap and band edges above.", "The level (0/−1) isn't settled: at a charge of 0, the search for a trapped hole found only one that has at most a quarter of its orbital on any one atom, and whose depth this method can't give. Such a carrier can still be a small polaron that one atom shares with its neighbours. By r²SCAN or r²SCAN+rVV10, with the self-interaction taken out, most that we examined had over two thirds of their orbital on seven atoms.", "At a charge of −1, it has 5 O at 2.28 to 2.76 Å, where Bi had 5 O at 2.08 to 2.74 Å. At a charge of +1, it has 5 O at 2.32 to 2.80 Å, where Bi had 5 O at 2.08 to 2.74 Å.", "These further numbers aren't settled. A state at a charge of 0 isn't counted, since a carrier might trap itself more deeply. If it is counted, then by r²SCAN's own states, at +1, 0 and −1, the metastable (0/−1) lies 0.24 eV above the valence-band top. A carrier in a wide orbital is counted from its band edge there, and moves with it from r²SCAN to HSE06. The energy of a hole in a wide orbital depends on the cell. At its one k-point, the perfect crystal's highest filled level lies 0.00 eV below the valence-band top. At a charge of 0 the search for a trapped hole found one that is bound by 0.53 eV, but only 23% of it lies on its leading atom. The distortion that traps the hole costs 0.79 eV, so that its light would peak at 1.93 eV.", "At a charge of +1, but for the move of the valence-band top to HSE06's, holes are bound hardly more deeply than in the perfect crystal, if at all, and may lie on the host. So that charge isn't counted. Whether a charge more positive than 0 is stable isn't known, since that turns on an energy that this method can't give.", "These numbers aren't settled, and are only for information. The charges that came out stable are +1 and −1. With the Fermi level at the valence-band top, the formation energy came out at −0.05 eV at a charge of +1 and 1.81 eV or less at 0. A bound isn't a run's energy, but that of the next charge with a weakly bound carrier added. Counted from the valence-band top, the runs put the level (+1/−1) at 0.93 eV.", "O₂ is taken as no richer than at 1000 K and 1 bar, and all else is at 0 K. With the Fermi level less than 1.44 eV below the conduction-band bottom its energy is below zero, so it would form until it had pushed the Fermi level back.", "The remaining notes are on the crystal's structure and ground state.", "Without spin–orbit coupling, a wide gap in r²SCAN of an oxide of Bi is typically within about 10% of the measured edge of absorption."]}, "run_times": {"this_property": ["Our DFT code, r²SCAN single point (56 atoms, 12 k-points): 19 s on 16 vCPUs (AMD EPYC).", "Our DFT code, r²SCAN single point, 4 runs (112 atoms, 1 k-point): from 67 s (charged cell) to 2.4 min on 4 vCPUs (Intel Xeon), summing to 6.6 min.", "Our DFT code, HSE06 single point with band energies (56 atoms, 12 k-points, bands at 2 k-points): 11 min on 32 vCPUs (AMD EPYC).", "Our DFT code, r²SCAN single point with band energies (56 atoms, 32 k-points, bands at 4 k-points): 67 s on 16 vCPUs (Intel Xeon).", "Our DFT code, r²SCAN DFPT Γ-point phonons, permittivity and Born charges with their ground state (56 atoms, 24 k-points, further k-points of its own for the field's response): 92 min on 16 vCPUs (AMD EPYC).", "pydefect, finite-size charge corrections, 16 runs: 2 to 5 s each on 4 vCPUs, summing to 47 s.", "Its runs, timed or not, include those on the perfect crystal, and any on an element, but not those behind its hull of competing phases."]}}